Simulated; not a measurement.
{"formula": "GdNiAl2", "space_group": "Cmcm", "property": "surface energy and work function", "of": {"face": "(1 0 0)", "termination": "GdNiAl2, with GdNiAl2 at 2.03 Å beneath it as cut"}, "method": {"name": "r²SCAN on a slab", "program": "dft", "known_error": "In our r²SCAN tests on four faces of Fe and Ni, work functions were 0.25 to 1.0 eV too low, and Fe's mean surface energy matched measurement; other magnets' are untested."}, "notes": ["The slab was started in the crystal's magnetic order, and no other was tried at the face.", "The surface stress is rough: in our test on one face of a metal, it went from 0.8 to 1.9 N/m with the mesh and the thickness.", "The moments are sizes, for each element's outermost atoms, however deep those lie. Each is within a sphere whose radius is about 0.4 of its atom's shortest bond, so a change in that bond at the face changes the value by that alone.", "The cut breaks 22.5 Gd–Al (3.12 to 3.33 Å), 11.2 Ni–Al (2.49 Å), 5.6 Al–Al (2.81 Å) and 5.6 Gd–Ni (3.10 Å) bonds per nm², for the two new faces together.", "The slab is bare and stoichiometric. A learned potential (PET-OMat, with Tb for Gd) chose its cut and starting positions, from which r²SCAN relaxed it. A reconstruction may have been missed, and no other thickness was tried.", "The remaining notes are on the crystal's structure and ground state.", "r²SCAN can choose the wrong magnetic order in a metal."], "values": {"surface_energy_J_per_m2": 1.73, "work_function_eV": 4.12, "tensile_surface_stress_averaged_over_directions_N_per_m": 1.8, "outer_atoms_move_out_from_slab_middle_A": {"Al": -0.02, "Ni": -0.1, "Gd": -0.03}, "moment_within_spheres_of_topmost_atoms_μB": {"Gd": 7.18}, "their_moment_within_spheres_in_the_crystal_μB": {"Gd": 7.1}}, "structure": {"cell": {"a": 4.054, "b": 10.357, "c": 6.866}, "sites": [["Gd", "4c", 0, 0.0569, 0.25], ["Ni", "4c", 0, 0.7834, 0.25], ["Al", "8f", 0, 0.3362, 0.056]], "relaxed_in": "r²SCAN", "starting_structure": "a calculated one from the Materials Project", "slab": {"atoms": 48, "thickness_A": 12.2, "surface_cell": {"a": 6.87, "b": 10.36, "gamma": 90.0}}}, "ground_state": {"method": "r²SCAN", "program": "dft", "energy_above_hull_meV_per_atom": 0, "magnetic_order": "ferromagnetic"}, "run_times": {"this_property": ["The learned potential PET-OMat, first guess at the structure, which DFT may not use (8 atoms): 13 s on 4 vCPUs (AMD EPYC).", "The learned potential PET-OMat, screening and relaxations of candidate slabs, 3 runs (at most 96 atoms): from 33 s (1 face) to 2.6 min (13 faces) on 16 vCPUs, summing to 3.7 min.", "r²SCAN relaxation in a fixed cell (16 atoms, 54 k-points, spin-polarised, cell with vacuum, 3 steps): 24 s on 16 vCPUs (AMD EPYC).", "r²SCAN single point, 2 runs (spin-polarised): 5 s (16 atoms, 112 k-points, cell with vacuum) and 7 s (8 atoms, 1,536 k-points) on one H100 GPU.", "r²SCAN single point (8 atoms, 1,456 k-points, spin-polarised): 2.1 min on 4 vCPUs (Intel Xeon 6975P-C).", "r²SCAN relaxation in a fixed cell, 2 runs (spin-polarised, cell with vacuum, 5 steps): 33 s (16 atoms, 81 k-points) and 92 s (48 atoms, 24 k-points) on 16 vCPUs.", "r²SCAN single point, 3 runs (spin-polarised): from 33 s (8 atoms, 1,960 k-points) to 3.2 min (48 atoms, 48 k-points, cell with vacuum) on 16 vCPUs (Intel Xeon), summing to 4.5 min.", "Together these used 3.0 vCPU-hours and 12 s of an H100.", "These runs were for 3 cuts of its faces together."]}}